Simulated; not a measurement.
{"formula": "Zr4PdSn", "space_group": "P4/mcc", "property": "optical response and colour of a metal", "method": {"name": "r²SCAN", "program": "dft", "known_error": "In our tests on 21 metals, its reflectance near 633 nm missed the measured one by 4 percentage points in the median, but by 19 to 28 in copper, TiN and AuAl₂, and in an earlier test by 38 in VN."}, "notes": ["The spectrum is that of independent particles, without local fields or spin–orbit coupling. The free electrons' damping isn't calculated, but taken as 0.1 eV. The transitions between bands are smeared by 0.1 eV, and their lifetimes, which would smooth peaks and dips, are left out.", "A reflectance is a flat surface's at normal incidence, and the colour is that of its mirror reflection in daylight. They and ε are means over polarisations. The film is free-standing and has that mean ε, and the sunlight is AM1.5G. The sphere is far smaller than the wavelength, and a value for a range is a mean over photon energy.", "The lowest plasmon is taken as the first energy at which ε₁ rises through zero with an ε₂ under 2, or under 5 if that zero is sharp. The strongest peak of energy loss can lie far higher. Over 8 eV ε₁ often grazes zero, so the plasmon can be many eV wide, and another zero could have counted. Its energy hasn't been tested against measurement."], "values": {"unscreened_plasma_energy_of_free_electrons_eV": 2.82, "least_unscreened_plasma_energy_over_polarisations_eV": 2.19, "polarisation_of_plasmon_and_onset": "along c", "lowest_plasmon_eV": 15.18, "interband_onset_eV": null, "reflectance_percent": {"450 nm": 46, "550 nm": 51, "633 nm": 57, "650 nm": 57}, "permittivity_at_633_nm": {"ε1": -2.8, "ε2": 20}, "interband_ε2": {"0.5 eV": 74, "0.75 eV": 56, "1 eV": 42, "1.25 eV": 28, "1.5 eV": 24, "2 eV": 19, "3 eV": 13, "5 eV": 8.8}, "plasmonic_quality_−ε1/ε2_at_633_nm": 0.14, "colour_CIELAB": {"L*": 78, "a*": 1, "b*": 6, "C*": 6}, "sunlight_absorbed_by_an_opaque_piece_percent": 42, "daylight_through_a_10_nm_film_percent": 27, "width_of_hyperbolic_range_eV": 0.0, "absorption_of_a_small_sphere_in_water_um2_per_um3": {"400 to 700 nm": 17, "700 to 1350 nm": 5.2}, "mean_interband_ε2_from_800_to_2500_nm": 43}, "structure": {"cell": {"a": 6.806, "c": 5.611}, "sites": [["Zr", "8m", 0.1455, 0.3361, 0], ["Pd", "2a", 0, 0, 0.25], ["Sn", "2c", 0.5, 0.5, 0.25]], "relaxed_in": "r²SCAN", "starting_structure": "a calculated one from the Alexandria database"}, "ground_state": {"method": "r²SCAN", "program": "dft", "energy_above_hull_meV_per_atom": 79, "magnetic_order": "none"}, "notes_on_the_results": {"notes": ["The free electrons' plasma energy is 2.82 eV (2.2 across c and 3.8 along c). The plasmon is given for light polarised along c, where the crystal conducts best. That polarisation's ε₁ first rises through zero at 2.88 eV, but with an ε₂ of 12 that is too damped to count as a plasmon. The lowest zero that is sharp, or has little loss, is the plasmon at 15.18 eV.", "For light polarised along c, the ε₂ of the transitions between bands is already over 1 at 0.3 eV, the lowest energy that is looked at, so no onset is given. A clear window, in which it stays under 1 just above the plasmon, is looked for only where the plasmon lies under 5 eV.", "The absorption of a small sphere of it in water has no strong, clear peak between 0.5 and 5 eV, but rises to 53 μm² per μm³ by 5 eV. The sphere's plasmon needs ε₁ near −3.5 and a small ε₂.", "From 3.13 eV to 3.91 eV, ε₁ is negative for one polarisation and positive for another, and that is the widest of several such stretches. But to count as hyperbolic it has to be larger in size than ε₂ in both, and no such range is 0.05 eV wide. Within that stretch it comes nearest at 3.57 eV, where ε is 2.8 + 11i across c and −2.4 + 9.7i along c."]}, "run_times": {"this_property": ["r²SCAN single point with independent-particle optics (12 atoms, 250 k-points, 205 bands, k·p interpolation between the k-points): 3.6 min on 4 vCPUs (Intel Xeon)."]}}